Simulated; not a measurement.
{"fragment": "IrF", "formula": "IrF", "face": "Ir(211)", "about": "Part of a network of reactions for the thermal atomic layer deposition of Ir on itself. The slab was cut from the crystal at rev-vdW-DF2's lattice (a = 3.859 Å), and is 8.5 Å thick, with its lowest 50% of atoms held. It has (111) terraces three atoms wide, between (100) steps. In rev-vdW-DF2's tests of this slab with Cl, CO and an adatom, a finer k-mesh than the energies' moved an energy of adsorption by up to 0.008 eV (0.4%), a wider cell (where the site was the same) by 0.009 eV (0.5%), and more held layers by 0.02 eV (1.2%), where the percentages are of those energies' mean size.", "method": "Plane-wave PAW DFT. rev-vdW-DF2 made the structures and vibrations, from starts that learned potentials proposed, and r²SCAN+rVV10, optB88-vdW and RPBE are single points on those structures. optB88-vdW is close kin to rev-vdW-DF2, so their agreement shows little, and RPBE has no dispersion, so it binds large fragments too weakly. A star marks what is adsorbed. Each fragment is alone in its cell on a clean face, where a film that grows is crowded and rough. Energies are electronic, with no zero-point energy unless they say so. The slab is Ir72, with its lowest 36 atoms held, in a cell of 1.09 nm² by 25 Å, with a dipole correction. Its k-mesh is 2×2 shifted for structures and 3×3 shifted for energies, which are extrapolated from a Gaussian smearing of 0.2 eV. Each energy had a search for lower electronic states. rev-vdW-DF2's also tested for a magnet, and the other methods have spin only where it found one. Free molecules and solids were relaxed in rev-vdW-DF2 too, in cells and meshes of their own, and each method has one cutoff for them and the slab. Atoms count as bonded within 1.22 times the sum of their covalent radii plus 0.1 Å, and hollows of different stacking aren't told apart. Wavenumbers are with the slab held still, so by the reduced mass the stretch of a bond to one of its atoms is too low, by up to about half where that atom is much the lighter.", "search": "The learned potential PET-MAD relaxed 40 starts, which were made by docking it at random sites. It then tried 16 changes to the lowest. Another learned potential relaxed 48 more starts. DFT relaxed 2 of the proposed structures.", "known_errors": ["Against 9 binding energies of H, O and small molecules on Ru, Rh and Ir, derived from measurements, the mean absolute error was 0.33 eV (29% of the mean size) in rev-vdW-DF2, 0.49 (43%) in r²SCAN+rVV10, 0.33 (29%) in optB88-vdW and 0.29 (25%) in RPBE. In rev-vdW-DF2, all of them were too strong. RPBE's error is mostly that of NH₃ and two alkanes, which it binds too weakly or not at all. In rev-vdW-DF2, 7 differences between them of over 0.2 eV (0.61 on average) were 25% off, and 100% had the right sign. So rev-vdW-DF2 missed our pass mark (0.2 eV and 25%, with differences under 50% off and 85% right in sign). Trends between faces are barely tested. No measured case had a halogen, a precursor or a large ligand, or was on Mo or a compound.", "In all 26 whole reactions that were checked against tabulated enthalpies (of metal halides, carbonyls and RuO₄), all four methods put the way from the gaseous precursor to the film too far uphill, by a mean 1.6 to 1.9 eV a molecule (47% to 57% of the mean size). Their spread doesn't show this error, and how it's shared among the steps is unknown.", "A random 75 early fragments were searched again, about three times as hard and from another seed. In rev-vdW-DF2 that found a state over 0.1 eV lower (3% of a mean formation energy) in 6 of them, by at most 0.8 eV. The larger ones among them had had about 50 to 65 starts on PET-MAD, where later ones have 112."], "formation_energy_eV": {"reaction": "Ir(solid) + HF(g) → IrF* + 0.5 H2(g)", "rev-vdW-DF2": -0.24, "r²SCAN+rVV10": -0.35, "optB88-vdW": -0.31, "RPBE": -0.16, "range": "0.19 eV, 72% of their mean size (0.11 eV without RPBE)", "signs": "agree"}, "in_rev-vdW-DF2": {"bonded": "Ir to 5 Ir", "bonds_to_the_slab_Å": {"Ir1–Ir(s)": [2.57, 2.57, 2.58, 2.58, 2.85]}, "own_bonds_Å": {"Ir1–F2": 1.89}, "bader_charge_e": -0.16, "bader_charges_e": {"Ir1": 0.38, "F2": -0.54}, "work_function_eV": {"clean": 5.53, "with_it": 5.89}, "d_band_centre_of_the_bonded_atoms_when_clean_eV": -2.1, "largest_move_of_a_slab_atom_Å": 0.06, "wavenumbers_cm-1": "71 80 102 124 144 599", "poses_and_their_eV_above_it_on_the_structures_mesh": [["Ir to 5 Ir", 0.0], ["Ir to 3 Ir", 0.76]], "structure_Å": "Ir1 0.00 0.00 0.80; F2 0.34 0.42 2.61; Ir(s) -0.92 1.07 -1.34; Ir(s) 1.24 -0.69 -1.34; Ir(s) 1.54 1.89 -0.66; Ir(s) -2.36 -0.72 0.03; Ir(s) -0.24 -2.45 0.03"}, "run_times": ["a search for a fragment's poses with the learned potential PET-MAD (74 atoms): 228 s on 16 vCPUs (Intel Xeon).", "relaxations with a learned potential, and not DFT (74 atoms): 9 s on one shared H100.", "rev-vdW-DF2 relaxation of a slab, 3 runs (72 to 74 atoms): 37 to 159 s each on 16 vCPUs (AMD EPYC, Intel Xeon).", "rev-vdW-DF2 single point on a slab, with a search for lower electronic states, 3 runs (72 to 74 atoms): 23 to 882 s each on 16 vCPUs (AMD EPYC, Intel Xeon).", "r²SCAN+rVV10 single point on a slab, with a search for lower electronic states, 2 runs (72 to 74 atoms): 120 to 182 s each on 16 vCPUs (AMD EPYC).", "optB88-vdW single point on a slab, with a search for lower electronic states, 2 runs (72 to 74 atoms): 48 to 95 s each on 16 vCPUs (AMD EPYC, Intel Xeon).", "RPBE single point on a slab, with a search for lower electronic states, 2 runs (72 to 74 atoms): 37 to 95 s each on 16 vCPUs (AMD EPYC, Intel Xeon).", "rev-vdW-DF2 force constants of an adsorbate by finite differences in the DFT code (74 atoms): 258 s on 16 vCPUs (AMD EPYC)."]}